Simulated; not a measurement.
{"formula": "Sc6HfZr3", "space_group": "P2_1/m", "property": "plasma frequency and Fermi velocity", "method": {"name": "r²SCAN", "program": "The DFT code and BoltzTraP2 26.3.1", "known_error": "In our tests on 28 metals, its plasma frequencies missed the measured ones by 13% in the median and were mostly too high, most of all in the magnets Fe and FeSn, at 1.7 and 2.6 times the measured."}, "notes": ["BoltzTraP2 interpolated the bands from 2360 irreducible k-points. The sums over the Fermi surface are at 300 K, without spin–orbit coupling. The plasma frequency is Drude's, unscreened. All electrons are taken to have one mean free path λ, which isn't calculated. Correlations that make electrons heavier are left out.", "These are the figures of the magnetic order that is given, and can change much with that order.", "The remaining notes are on the crystal's structure and ground state.", "r²SCAN can give a metal moments that are too large, or that the real one lacks, and can choose the wrong order."], "caution": "The crystal's structure or ground state is in some doubt; see the notes after the results.", "structure": {"cell": {"a": 10.168, "b": 3.199, "c": 15.523, "beta": 109.17}, "sites": [["Sc", "2e", 0.0421, 0.25, 0.1083], ["Sc", "2e", 0.1498, 0.25, 0.7987], ["Sc", "2e", 0.247, 0.25, 0.5036], ["Sc", "2e", 0.4544, 0.25, 0.392], ["Sc", "2e", 0.5623, 0.25, 0.1015], ["Sc", "2e", 0.6572, 0.25, 0.8114], ["Hf", "2e", 0.8445, 0.25, 0.6832], ["Zr", "2e", 0.2449, 0.25, 0.9985], ["Zr", "2e", 0.3492, 0.25, 0.6995], ["Zr", "2e", 0.9399, 0.25, 0.3904]], "relaxed_in": "r²SCAN", "starting_structure": "a calculated one from the Alexandria database"}, "values": {"plasma_frequency_eV": 2.21, "rms_fermi_velocity_1e5_m_per_s": 2.01, "resistivity_times_mean_free_path_1e-16_ohm_m2": 21.7, "lowest_plasma_frequency_eV": 1.13, "highest_plasma_frequency_eV": 3.06, "resistivity_times_mean_free_path_along_best_axis_1e-16_ohm_m2": 12.0, "resistivity_times_mean_free_path_along_worst_axis_1e-16_ohm_m2": 70.3, "spin_polarisation_of_current_percent": -5}, "ground_state": {"method": "r²SCAN", "program": "dft", "energy_above_hull_meV_per_atom": 60, "magnetic_order": "ferromagnetic", "kind_of_order_is_decided_in_this_method": false}, "notes_on_the_results": {"notes": ["The plasma frequency is 3.06 eV along b, 2.00 along a and 1.13 normal to the ab plane, with a root mean square of 2.21.", "The resistivity times λ is 12.0 × 10⁻¹⁶ Ω m² along b, 24.3 at 2° from a and 70.3 at 2° from the normal to the ab plane, with a harmonic mean of 21.7.", "The mean plasma frequency is 1.52 eV for the majority spin and 1.60 eV for the minority spin, which add in squares. In these sums the two spins have 0.41 and 0.70 states per eV and atom, with root-mean-square velocities of 2.27 and 1.84 × 10⁵ m/s. With one relaxation time, the current's spin polarisation is 5%, in favour of the minority spin.", "The remaining notes are on the crystal's structure and ground state.", "The magnetic order is undecided, since the lowest states are too close to rank with confidence."]}, "run_times": {"this_property": ["r²SCAN single point with band energies, 14 runs (20 atoms, 240 k-points, spin-polarised): from 96 s (bands at 144 k-points) to 6.2 min (bands at 320 k-points) on 16 vCPUs, summing to 52 min.", "BoltzTraP2, band interpolation and Boltzmann transport, 5 runs (20 atoms): from 5 s (40 bands, 55 irreducible k-points) to 37 s (41 bands, 2,360 irreducible k-points) on 4 vCPUs (Intel Xeon), summing to 63 s.", "Together these used 14 vCPU-hours."]}}